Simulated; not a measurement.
{"formula": "K3NaPt2O6", "space_group": "C2/m", "property": "relaxed structure and formation energy", "method": {"name": "r²SCAN", "program": "our DFT code", "known_error": "On oxides and halides in our tests, it missed measured formation enthalpies by 0.07 eV per atom and volumes by 1% on average. Its competing phases and elements may have used any of our builds. Put on one zero, their energies agreed within 0.13 meV per atom in nine of ten, but about one magnetic run in fifty ended in another state."}, "notes": ["A learned potential took the relaxation's first steps, and DFT finished it. No distortion of lower symmetry was looked for, except any that an order of spins or orbitals brings, so the crystal may be unstable against one.", "The values with spin–orbit coupling rest on a further run, with no atom moved. All the others leave it out. In our tests on six compounds, our DFT code and VASP differed by 0.01 eV per atom on average in the coupling's effect on the formation energy.", "The hull is built from a list of measured and predicted phases of these elements, in the same method. Most of those were relaxed by a learned potential and then loosely by DFT, which in a few left the potential's cell as it was.", "In our tests the cohesive energies of 22 transition metals missed by 0.4 eV per atom on average, and a compound carries its elements' errors in proportion.", "A label such as K1 counts that element's sites, in the structure's order.", "The formation energy is relative to bcc K, bcc Na, fcc Pt and O₂ molecules.", "Our list of phases has no other structure of this formula, so none was compared.", "In our tests on compounds of Rh, Ir, Pd, Pt or Au with oxygen or a halogen, the gap in r²SCAN was typically 30 to 50% narrower than HSE06's, which may itself be too wide."], "values": {"formation_energy_eV_per_atom": -1.244, "energy_above_hull_meV_per_atom": 15, "cohesive_energy_eV_per_atom": 3.91, "band_gap_eV": 1.81, "gap_is_direct": false, "least_direct_gap_eV": 1.93, "density_g_per_cm3": 6.58, "volume_Å3_per_atom": 13.17, "magnetic_order": "none", "formation_energy_with_spin_orbit_eV_per_atom": -1.26, "band_gap_with_spin_orbit_eV": 1.78, "least_direct_gap_with_spin_orbit_eV": 1.9, "dimensions_of_bonding": 3, "is_polar": false, "nearest_neighbours_Å": {"Pt–O": 2.07, "Na–O": 2.26, "K–O": 2.56}, "neighbours": {"K1": "6 O (2 at 2.56 and 4 at 2.70 Å)", "K2": "6 O (2 at 2.58, 2 at 2.66 and 2 at 2.71 Å)", "Na": "6 O (2 at 2.26 and 4 at 2.27 Å) [NaO₆ octahedron, angles 79 to 101°]", "Pt": "6 O (2 at 2.07 and 4 at 2.08 Å) [PtO₆ octahedron, angles 77 to 97°]", "O1": "2 Pt at 2.07 Å, 1 Na at 2.26 Å and 3 K (1 at 2.56 and 2 at 2.66 Å)", "O2": "2 Pt at 2.08 Å, 1 Na at 2.27 Å and 3 K (1 at 2.58, 1 at 2.70 and 1 at 2.71 Å)"}, "shortest_distances_of_other_pairs_Å": {"K–K": 3.08, "Pt–Pt": 3.23, "Na–Pt": 3.23, "K–Na": 3.43, "K–Pt": 3.46}, "lowest_mixture_of_other_formulas": [{"formula": "K2PtO3", "space_group": "P6_3/mcm", "share_of_atoms": 0.75, "formation_energy_eV_per_atom": -1.233, "structure_is_by_analogy": true}, {"formula": "Na2PtO3", "space_group": "Fddd", "share_of_atoms": 0.25, "formation_energy_eV_per_atom": -1.335, "structure_is_from": "the Materials Project"}], "energy_above_that_mixture_meV_per_atom": 15}, "structure": {"cell": {"a": 5.593, "b": 9.688, "c": 6.127, "beta": 107.83}, "sites": [["K", "2a", 0, 0, 0], ["K", "4g", 0, 0.3412, 0], ["Na", "2d", 0, 0.5, 0.5], ["Pt", "4h", 0, 0.1668, 0.5], ["O", "4i", 0.2001, 0, 0.6765], ["O", "8j", 0.2404, 0.3198, 0.6792]], "relaxed_in": "r²SCAN", "before_relaxation": {"source": "a calculated one from the Open Quantum Materials Database", "space_group": "C2/m", "cell": {"a": 5.619, "b": 9.737, "c": 6.101, "beta": 108.08}, "sites": [["K", "2a", 0, 0, 0], ["K", "4g", 0, 0.342, 0], ["Na", "2d", 0, 0.5, 0.5], ["Pt", "4h", 0, 0.1669, 0.5], ["O", "4i", 0.2021, 0, 0.6784], ["O", "8j", 0.2412, 0.3202, 0.6819]]}}, "notes_on_the_results": {"notes": ["Through its 6 O, Na shares edges with 6 Pt. Through its 6 O, Pt shares edges with 3 Na and 3 Pt. That count leaves out K.", "The relaxed crystal is itself among the listed phases, one built by analogy with a form of K₃NaPb₂O₆.", "No moments survive from a start with parallel spins.", "The band gap is indirect, from the zone-boundary point k = (0, 1, 0) to a point near k = (0.59, 0, −0.5). The least direct gap lies at the zone-boundary point k = (0, 1, 0). Here k is in the reciprocal axes of the conventional cell."]}, "run_times": {"relaxation_and_ground_state": ["The learned potential PET-MAD, first guess at the structure, which DFT may not use (12 atoms): 11 s on 4 vCPUs (Intel Xeon).", "Our DFT code, r²SCAN single point, 3 runs (12 atoms): from 9 s (36 k-points) to 15 s (240 k-points) on 4 vCPUs (Intel Xeon), summing to 37 s.", "Our DFT code, r²SCAN relaxation (12 atoms, 63 k-points, 6 steps): 22 s on 4 vCPUs (Intel Xeon).", "Our DFT code, r²SCAN single point with band energies (12 atoms, 4×4×4 k-mesh, bands at 111 k-points): 6 s on 16 vCPUs (Intel Xeon).", "Our DFT code, r²SCAN single point with band energies, 2 runs (12 atoms, 4×4×4 k-mesh): 11 s (bands at 30 k-points) and 14 s (bands at 25 k-points) on 4 vCPUs (Intel Xeon).", "Our DFT code, r²SCAN+SOC single point with band energies (12 atoms, 36 k-points, bands at 12 k-points): 12 s on 16 vCPUs (Intel Xeon).", "Together these used 11 vCPU-minutes."]}}